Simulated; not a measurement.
{"formula": "VNi", "space_group": "Pmma", "property": "electric field gradients and quadrupole couplings", "method": {"name": "r²SCAN", "program": "our DFT code", "known_error": "In our tests on 74 crystals, none a known magnet or with a U, 83 quadrupole couplings lay typically 10% from the measured ones, but small ones can be far off, and in four salts with nearly degenerate d orbitals Fe's Mössbauer splittings were mostly 1.6 to 3 times too large."}, "notes": ["The gradients are for atoms at rest. Vzz is the tensor's principal value of largest size. A coupling is the size of eQVzz/h, for the isotope's tabulated quadrupole moment Q (Stone, IAEA, INDC(NDS)-0833, 2021).", "The gradient at Ni is less sure than the known error says. In our repeats of gradients over 0.3 × 10²¹ V/m² that passed our other checks, our DFT code's and VASP's sizes differed by over a quarter at 17 of 48 sites of Ni and 12 of 44 of Ir, against 4% of all others.", "The gradients are those of the magnetic state, whose order, uneven filling of the orbitals or slight distortion can give a site a gradient or an asymmetry that the structure's symmetry forbids. Where it makes a site's atoms differ, the largest is given. An NQR line leaves out the hyperfine field of that order, which would split it.", "The remaining notes are on the crystal's structure and ground state.", "r²SCAN can give a metal moments that are too large, or that the real one lacks, and can choose the wrong order."], "caution": "Some of these results are doubtful; see the notes after them.", "structure": {"cell": {"a": 4.173, "b": 2.503, "c": 4.512}, "sites": [["V", "2e", 0.25, 0, 0.1786], ["Ni", "2f", 0.25, 0.5, 0.6635]], "relaxed_in": "r²SCAN", "starting_structure": "a calculated one from the Alexandria database"}, "values": {"sites": {"V": {"Vzz_1e21_V_per_m2": -0.99, "asymmetry": 0.68, "Vzz_axis": "along a", "isotope": "51V", "quadrupole_coupling_size_MHz": 1.25, "highest_NQR_line_MHz": 0.254}, "Ni": {"Vzz_1e21_V_per_m2": -0.76, "asymmetry": 0.91, "isotope": "61Ni", "quadrupole_coupling_size_MHz": 3.0, "highest_NQR_line_MHz": 1.69}}}, "ground_state": {"method": "r²SCAN", "program": "our DFT code", "energy_above_hull_meV_per_atom": 9, "magnetic_order": "antiferromagnetic"}, "notes_on_the_results": {"notes": ["By Löwdin's projections, V's d orbitals hold 4.02 electrons, and dxy + dx²−y² − (dxz + dyz)/2 − dz² is +0.04, with z along the axis of Vzz. These counts move charge from anions to cations, so they compare only between sites with like neighbours, and to about 0.03 electron. A positive imbalance makes Vzz more positive, but uneven p orbitals, which aren't counted, often outweigh it.", "At Ni, a coarser mesh of k-points may change the gradient by up to a quarter, or by 0.04 × 10²¹ V/m² where it is small.", "Where the asymmetry is near 1, Vzz's sign and axis say little.", "The remaining notes are on the crystal's structure and ground state.", "The crystal's relaxation began in space group P2_1/m with 4 atoms in the primitive cell, and ended within 0.03 Å of the higher symmetry of space group Pmma."]}, "run_times": {"this_property": ["Our DFT code, r²SCAN single point with electric field gradients, 2 runs (8 atoms, spin-polarised): 50 s (4,004 k-points) and 58 s (1,980 k-points) on 16 vCPUs.", "Our DFT code, r²SCAN single point (8 atoms, 2,240 k-points, spin-polarised): 36 s on 16 vCPUs (AMD EPYC).", "Together these used 38 vCPU-minutes."]}}